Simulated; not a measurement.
{"formula": "Sr10InRu4O20", "space_group": "I4/m", "property": "band gap", "method": {"name": "HSE06, without phonons or spin–orbit coupling", "program": "dft", "known_error": "In our one test on a magnet of a 4d or 5d metal HSE06's gap was about 2 eV wider than the measured one, and in 44 magnetic insulators of 3d metals it missed by 0.7 eV on average."}, "notes": ["Whether the gap is direct is left open, since the calculated cell is nearly 5 copies of a smaller one, whose bands it folds together.", "HSE06 with spin–orbit coupling isn't set up here for magnets.", "Spin–orbit coupling, which is left out, may change this gap.", "The remaining notes are on the crystal's structure and ground state.", "Without a U, r²SCAN can turn an insulating oxide or halide with moments into a metal.", "r²SCAN can give a metal moments that are too large, or that the real one lacks, and can choose the wrong order."], "caution": "Some of these results are doubtful; see the notes after them.", "values": {"band_gap_eV": 0.69, "gap_type": null, "least_direct_gap_eV": null, "band_gap_with_spin_orbit_eV": null}, "structure": {"cell": {"a": 8.831, "c": 12.624}, "sites": [["Sr", "4e", 0, 0, 0.3557], ["Sr", "16i", 0.1011, 0.2997, 0.1456], ["In", "2a", 0, 0, 0], ["Ru", "8h", 0.2, 0.595, 0], ["O", "4c", 0, 0.5, 0], ["O", "4e", 0, 0, 0.1676], ["O", "8h", 0.1022, 0.7867, 0], ["O", "8h", 0.3016, 0.3965, 0], ["O", "16i", 0.0963, 0.2985, 0.3391]], "relaxed_in": "r²SCAN", "starting_structure": "a guess, made by putting other elements into another crystal's structure, and relaxing or resizing it with learned potentials"}, "ground_state": {"method": "r²SCAN", "program": "dft", "energy_above_hull_meV_per_atom": 1, "band_gap_eV": 0.0, "magnetic_order": "ferromagnetic", "kind_of_order_is_decided_in_this_method": false}, "notes_on_the_results": {"notes": ["HSE06's state is the lower of two that were found with the d or f orbitals filled differently, by 3 meV per atom.", "HSE06 can hold up moments and open a false gap in a compound of a 4d or 5d metal that is really a metal, as many ruthenates and molybdates are.", "The structure was relaxed as a metal's, since r²SCAN leaves it no gap.", "The remaining notes are on the crystal's structure and ground state.", "The magnetic order is undecided, since the lowest states are too close to rank with confidence.", "The ground state leaves out spin–orbit coupling, which is strong on Ru, and can change or remove the moments, and with them the order and any gap."]}, "run_times": {"this_property": ["HSE06 single point with band energies, 42 runs (35 atoms, 3×3×3 k-mesh, spin-polarised): from 59 s (bands at 7 k-points) to 5.2 min (bands at 15 k-points) on 32 vCPUs, summing to 2.0 h.", "PBEsol+U single point, 5 runs (35 atoms, 2×2×2 k-mesh, spin-polarised): 30 to 40 s each on 4 vCPUs (Intel Xeon), summing to 3.0 min.", "PBEsol+U search for the lowest filling of the orbitals (35 atoms, 2×2×2 k-mesh, spin-polarised, light settings): 20 min on 4 vCPUs (Intel Xeon).", "PBEsol+U single point (35 atoms, 2×2×2 k-mesh, spin-polarised): 17 s on 4 vCPUs (Intel Xeon).", "Together these used 66 vCPU-hours."]}}